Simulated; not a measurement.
{"formula": "Bi2Co2O7", "space_group": "Fd-3m", "property": "band gap", "method": {"name": "HSE06, without phonons or spin–orbit coupling", "program": "dft", "known_error": "We have no test on such magnets, and in our tests on 44 magnetic insulators of 3d metals HSE06 missed the measured gap by 0.7 eV on average."}, "notes": ["The least direct gap is taken within one spin.", "If this gap lies between the filled and the empty d levels of Co, HSE06 may overstate it, since in pyrite it sets such levels over 1 eV farther apart than GW does (Zhang and Jiang, 2021, Front. Chem. 9, 747972).", "Spin–orbit coupling, which is left out, may narrow or close this gap.", "In our tests on 266 insulators with bismuth, it took 0.45 eV off the gap in the median, and up to 1.7.", "HSE06 with spin–orbit coupling isn't set up here for magnets.", "The remaining notes are on the crystal's structure and ground state.", "r²SCAN+U can choose the wrong magnetic order, or give one to a crystal that really has none."], "caution": "The crystal's structure or ground state is in some doubt; see the notes after the results.", "values": {"band_gap_eV": 0.26, "gap_type": "between opposite spins", "valence_top_at": "X", "conduction_bottom_at": "Γ", "least_direct_gap_eV": 0.49, "least_direct_gap_at": "Γ", "band_gap_with_spin_orbit_eV": null, "sizes_of_the_largest_moments_within_atomic_spheres_μB": {"O": 0.21, "Co": 0.16}}, "structure": {"origin_choice": 2, "cell": {"a": 9.952}, "sites": [["Bi", "16c", 0, 0, 0], ["Co", "16d", 0.5, 0.5, 0.5], ["O", "8a", 0.125, 0.125, 0.125], ["O", "48f", 0.4239, 0.125, 0.125]], "relaxed_in": "r²SCAN+U (U = 2.3 eV on Co)", "starting_structure": "a guess, made by putting other elements into another crystal's structure, and relaxing or resizing it with learned potentials"}, "ground_state": {"method": "r²SCAN+U", "program": "dft", "energy_above_hull_meV_per_atom": 154, "band_gap_eV": 0.0, "band_gap_with_spin_orbit_eV": 0.0, "magnetic_order": "ferromagnetic"}, "notes_on_the_results": {"notes": ["The valence top is in the majority spin, and the conduction bottom in the other.", "The remaining notes are on the crystal's structure and ground state.", "The crystal comes out as a metal with its U, which suits insulators: a U favours moments, and an order of charges or orbitals that would open a gap can be missed."]}, "run_times": {"this_property": ["HSE06 single point, 2 runs (22 atoms, 4×4×4 k-mesh, spin-polarised): 41 to 42 s each on 16 vCPUs (AMD EPYC).", "PBEsol+U single point (22 atoms, 2×2×2 k-mesh, spin-polarised): 7 s on 4 vCPUs (AMD EPYC).", "HSE06 single point with band energies (22 atoms, 4×4×4 k-mesh, bands at 2 k-points, spin-polarised): 80 s on 16 vCPUs (AMD EPYC).", "Together these used 44 vCPU-minutes."]}}